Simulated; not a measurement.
{"formula": "CaAsSe3", "space_group": "P1", "property": "relaxed structure and formation energy", "method": {"name": "r²SCAN+rVV10", "program": "dft"}, "notes": ["A learned potential took the relaxation's first steps, and DFT finished it. No distortion of lower symmetry was looked for, except any that an order of spins or orbitals brings, so the crystal may be unstable against one.", "The hull is built from a list of measured and predicted phases of these elements, in the same method. Most of those were relaxed by a learned potential and then loosely by DFT, which in a few left the potential's cell as it was.", "A label such as Ca1 counts that element's sites, in the structure's order.", "The formation energy is relative to fcc Ca, grey As and trigonal Se.", "The gap in r²SCAN+rVV10 is typically 20 to 30% too narrow, by our tests."], "values": {"formation_energy_eV_per_atom": -0.896, "energy_above_hull_meV_per_atom": 107, "cohesive_energy_eV_per_atom": 3.57, "band_gap_eV": 1.27, "gap_is_direct": false, "least_direct_gap_eV": 1.4, "density_g_per_cm3": 4.44, "volume_Å3_per_atom": 26.3, "magnetic_order": "none", "dimensions_of_bonding": 3, "is_polar": true, "nearest_neighbours_Å": {"As–Se": 2.35, "Se–Se": 2.59, "Ca–Se": 2.83}, "neighbours": {"Ca1": "6 Se at 2.93 to 3.32 Å and 1 As at 3.27 Å [1 more Se at 3.97 Å]", "Ca2": "7 Se at 2.83 to 3.16 Å", "As1": "3 Se (1 at 2.35, 1 at 2.41 and 1 at 2.45 Å) and 1 Ca at 3.27 Å", "As2": "3 Se (2 at 2.40 and 1 at 2.53 Å) [AsSe₃ trigonal pyramid]", "Se1": "1 As at 2.40 Å and 3 Ca (1 at 3.04, 1 at 3.08 and 1 at 3.32 Å)", "Se2 and Se5": "1 As at 2.40 to 2.41 Å, 1 Se at 2.59 to 2.74 Å and 2 Ca at 2.93 to 3.16 Å", "Se3": "2 As at 2.45 and 2.53 Å (103° apart) and 2 Ca at 3.06 and 3.09 Å", "Se4": "2 Se at 2.59 and 2.74 Å and 2 Ca at 2.83 and 2.93 Å", "Se6": "1 As at 2.35 Å and 2 Ca at 2.95 and 2.98 Å"}, "lowest_mixture_of_other_formulas": [{"formula": "As2Se3", "space_group": "P2_1/c", "share_of_atoms": 0.5, "formation_energy_eV_per_atom": -0.137, "structure_is_from": "the Materials Project"}, {"formula": "CaSe", "space_group": "Fm-3m", "share_of_atoms": 0.4, "formation_energy_eV_per_atom": -2.337, "structure_is_from": "the Materials Project"}, {"formula": "Se", "share_of_atoms": 0.1}], "energy_above_that_mixture_meV_per_atom": 107}, "structure": {"cell": {"a": 5.851, "b": 5.846, "c": 8.294, "alpha": 104.53, "beta": 100.52, "gamma": 99.74}, "sites": [["Ca", "1a", 0, 0, 0], ["Ca", "1a", 0.492, 0.8802, 0.5291], ["As", "1a", 0.4152, 0.4312, 0.9728], ["As", "1a", 0.9693, 0.3947, 0.5522], ["Se", "1a", 0.0335, 0.0254, 0.6094], ["Se", "1a", 0.1648, 0.419, 0.3241], ["Se", "1a", 0.2906, 0.6885, 0.7977], ["Se", "1a", 0.4475, 0.0943, 0.2579], ["Se", "1a", 0.6892, 0.764, 0.1943], ["Se", "1a", 0.7126, 0.2936, 0.8449]], "relaxed_in": "r²SCAN+rVV10", "before_relaxation": {"source": "a calculated one from the Open Quantum Materials Database", "space_group": "P1", "cell": {"a": 5.82, "b": 6.043, "c": 8.256, "alpha": 104.69, "beta": 99.97, "gamma": 98.74}, "sites": [["Ca", "1a", 0, 0, 0], ["Ca", "1a", 0.4875, 0.859, 0.5193], ["As", "1a", 0.4115, 0.4208, 0.9686], ["As", "1a", 0.9604, 0.3721, 0.547], ["Se", "1a", 0.033, 0.0111, 0.6048], ["Se", "1a", 0.1751, 0.4014, 0.3186], ["Se", "1a", 0.275, 0.6706, 0.7906], ["Se", "1a", 0.4554, 0.0819, 0.2519], ["Se", "1a", 0.6953, 0.7437, 0.1864], ["Se", "1a", 0.7025, 0.2635, 0.8289]]}}, "notes_on_the_results": {"notes": ["Through its 6 Se, Ca1 shares edges with 2 Ca, and corners with 3 Ca (Ca–Se–Ca 123 to 150°) and 6 As. Through its 7 Se, Ca2 shares edges with 2 Ca and 1 As, and corners with 5 Ca and 5 As. Through its 3 Se, As1 shares corners with 6 Ca and 1 As (As–Se–As 103°). Through its 3 Se, As2 shares an edge with 1 Ca, and corners with 5 Ca and 1 As (As–Se–As 103°).", "Another structure of this formula, one built by analogy with a form of CaPSe₃, in space group P2_1/c, lies 37 meV per atom below the crystal. That structure has a formation energy of −0.934 eV per atom and 25.9 Å³ per atom, and is listed with 20 atoms in its primitive cell. On its own mesh of k-points, that structure's gap is 1.8 eV in r²SCAN+rVV10.", "No moments survive from a start with parallel spins.", "The band gap is indirect, from a point near k = (−0.43, 0.14, 0.47) to the zone-boundary point k = (0, 0.5, −0.5). The least direct gap lies at the zone-boundary point k = (0, 0.5, −0.5). Here k is in the reciprocal axes of the conventional cell."], "on_the_method": {"known_error": "On compounds with a large volume per atom in our tests, it missed measured formation enthalpies by 0.06 eV per atom and volumes by 1.7% on average. Its competing phases and elements may have used any of our builds. Put on one zero, their energies agreed within 0.13 meV per atom in nine of ten, but about one magnetic run in fifty ended in another state."}}, "run_times": {"relaxation_and_ground_state": ["The learned potential PET-MAD, first guess at the structure, which DFT may not use (10 atoms): 13 s on 4 vCPUs (AMD EPYC).", "r²SCAN+rVV10 single point, 2 runs (10 atoms): 12 s (40 k-points, spin-polarised) and 17 s (160 k-points) on 16 vCPUs (AMD EPYC).", "r²SCAN+rVV10 relaxation (10 atoms, 40 k-points, 9 steps): 18 s on 16 vCPUs (AMD EPYC).", "r²SCAN+rVV10 single point with band energies, 3 runs (10 atoms, 45 k-points): from 11 s (bands at 30 k-points) to 24 s (bands at 181 k-points) on 16 vCPUs (AMD EPYC), summing to 47 s.", "r²SCAN+rVV10 single point with band energies (10 atoms, 45 k-points, bands at 15 k-points): 24 s on 4 vCPUs (AMD EPYC).", "Together these used 28 vCPU-minutes."]}}